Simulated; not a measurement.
{"material": "I-4 Ni₃P(110) on Imma BaAg₂(121)", "family": "joints between two conductors", "design": {"substrate": "BaAg2", "film": "Ni3P", "fit": 1}, "method": "One abrupt interface between two stoichiometric slabs in vacuum, at 0 K, with the film strained to the substrate. Indices are on the axes of each space group's standard setting. Each crystal was relaxed beforehand in r²SCAN+rVV10 in VASP. The learned potential PET-MAD ranked its faces and endings, and with D3 chose the arrangement, and but for magnetic metals and some other magnets set the film's thinning and inner displacements and each slab's far face, which DFT holds as they are. r²SCAN+rVV10 in our DFT code (PAW, 480 eV, dipole correction) relaxed up to 6 Å on each side of the interface, and the same atoms of each slab alone, for up to three pairs of endings. The values are those of the pair with the highest work of separation less the cost of its two cuts, which is the potential's less what the bare slabs gain in DFT.", "check_against_measurements": {"summary": "The works were compared with published values for 30 pairs. The 6 pairs of solid elements, whose values rest on estimated surface energies, were 0.27 J/m² off (root mean square), but the 24 of a metal on a carbide, nitride or boride, mostly measured as liquid drops and then raised by 28% (the median by which the solid metals' calculated surface energies exceed their liquids' measured surface tensions), were 1.3 J/m² too high on average, and their differences hardly beat predicting none (1.15 against 1.26 J/m²). The work functions of 41 faces, nearly all of elements, were 0.31 eV off, and 0.11 eV too low on average. Works between other compounds, and the distance, are unchecked. About a fifth of the library was added after this comparison: most of its magnets, ordered alloys and semimetals, every crystal of over 24 atoms, and those with Pr, Nd or a noble gas.", "properties": {"work of separation": {"bar": "missed, with an error in a change of 1.18 J/m², against a bar of 0.45 and 1.44 for predicting no change", "least_change_taken_as_resolved": "1.45 J/m²"}, "contact potential": {"bar": "missed, with an error in a change of 0.41 eV, against a bar of 0.30 and 0.82 for predicting no change", "least_change_taken_as_resolved": "0.45 eV"}}}, "warnings": ["Nothing tests how far the two crystals would react in time, or whether this interface could be grown. Other faces, endings or oxygen contents can give very different values."], "substrate": {"formula": "BaAg2", "space_group": "Imma", "lattice_lengths_A": [4.95, 7.989, 8.359], "face": "(121)", "cells_in_the_ending": 1, "outer_planes_before_relaxing": "Ag, Ba₂Ag₂ at 0.8 Å, Ag at 1.6 Å, Ag at 2.9 Å", "on_the_relaxed_bare_face": "each element's outermost atom lies at a depth of 0.0 Å for Ag and 0.2 Å for Ba", "bare_work_function_eV": 2.61}, "film": {"formula": "Ni3P", "space_group": "I-4", "lattice_lengths_A": [8.844, 8.844, 4.317], "face": "(110)", "cells_in_the_ending": 1, "outer_planes_before_relaxing": "Ni₂, NiP at 0.4 Å, P at 1.0 Å, Ni at 1.3 Å", "on_the_relaxed_bare_face": "each element's outermost atom lies at a depth of 0.0 Å for Ni and 0.1 Å for P", "note": "The lattice lengths are the unstrained crystal's, and the bare levels the strained film's.", "bare_work_function_eV": 4.89}, "fit": "4 cells of Ni₃P(110) on 2 of BaAg₂(121), with [1-1-3] along [3-1-1], in 113.4 Å² and 176 atoms; the film is strained by +4.5% and +0.5% in the plane and −2.0% along its normal", "values": {"work_of_separation_J_per_m2": 1.8, "shortest_distance_across_A": 2.46, "contact_potential_eV": 2.28}, "standard_errors": {}, "definitions": {"work_of_separation_J_per_m2": "The energy to part the interface into two relaxed slabs, with the film still strained.", "shortest_distance_across_A": "The shortest distance between an atom of the substrate and one of the film.", "contact_potential_eV": "The film's work function less the substrate's, on the bare faces that join."}, "search": ["the learned potential PET-MAD, with D3's dispersion, relaxed 32 placings, and has a work of separation of 1.84 J/m² for this one", "BaAg₂ ends, before relaxing and in one cell of its face, in Ag, Ba₂Ag₂ at 0.8 Å, Ag at 1.6 Å, Ag at 2.9 Å", "Ni₃P ends, before relaxing and in one cell of its face, in Ni₂, NiP at 0.4 Å, P at 1.0 Å, Ni at 1.3 Å"], "other_endings": [], "bonding": "shortest distance across 2.46 Å (P–Ag, the film's atom first); contacts within 1.17 times their covalent radii and 0.7 Å of both atoms' shortest: P–Ag 2.6 per nm² at 2.46–2.85 Å, Ni–Ag 15.9 per nm² at 2.63–3.14 Å, Ni–Ba 7.9 per nm² at 2.83–3.58 Å, P–Ba 2.6 per nm² at 3.17–3.22 Å", "structure": {"cell_A": [[2.681, 9.02, 0.0], [-12.577, 0.0, 0.0], [0.0, 0.0, 35.84]], "symbols": "Ag Ag Ba Ba Ag Ag Ag Ag Ba Ba Ag Ag Ag Ag Ba Ba Ag Ag Ag Ag Ba Ba Ag Ag Ag Ag Ba Ba Ag Ag Ag Ag Ba Ba Ag Ag Ag Ag Ba Ba Ag Ag Ag Ag Ba Ba Ag Ag Ni Ni P Ni P Ni Ni Ni Ni Ni Ni P Ni P Ni Ni Ni Ni P Ni P Ni Ni Ni Ni Ni Ni P Ni P Ni Ni Ni Ni P Ni P Ni Ni Ni Ni Ni Ni P Ni P Ni Ni Ni Ni P Ni P Ni Ni Ni Ni Ni Ni P Ni P Ni Ni Ni Ni P Ni P Ni Ni Ni Ni Ni Ni P Ni P Ni Ni Ni Ni P Ni P Ni Ni Ni Ni Ni Ni P Ni P Ni Ni Ni Ni P Ni P Ni Ni Ni Ni Ni Ni P Ni P Ni Ni Ni Ni P Ni P Ni Ni Ni Ni Ni Ni P Ni P Ni Ni", "substrate_atoms": 48, "positions_from_the_learned_potential_A": [[-2.35, 6.73, 6.85], [-0.88, 2.12, 7.3], [-3.93, 3.68, 7.02], [0.84, 7.91, 7.23], [-4.97, 0.43, 7.53], [-0.81, 4.78, 8.1], [-2.86, 1.31, 9.3], [1.16, 5.63, 9.91], [-2.01, 7.28, 10.1], [0.28, 2.32, 10.33], [-2.8, 4.0, 10.27], [1.11, 8.3, 10.9], [-0.94, 4.78, 12.26], [-5.91, 0.07, 12.84], [-2.75, 1.79, 12.95], [-4.17, 5.84, 13.24], [-0.88, 7.44, 13.2], [0.55, 2.8, 13.8], [1.07, 8.38, 14.94], [-4.15, 3.44, 15.9], [-0.95, 4.92, 15.76], [-4.88, 0.02, 16.03], [-1.93, 1.65, 16.44], [-3.99, 6.04, 16.87], [-8.63, 6.73, 6.85], [-7.17, 2.12, 7.3], [-10.22, 3.68, 7.02], [-5.45, 7.91, 7.23], [-11.25, 0.43, 7.53], [-7.1, 4.78, 8.1], [-9.15, 1.31, 9.3], [-5.13, 5.63, 9.91], [-8.3, 7.28, 10.1], [-6.01, 2.32, 10.33], [-9.09, 4.0, 10.27], [-5.18, 8.3, 10.9], [-7.2, 4.79, 12.32], [-12.22, 0.06, 12.9], [-8.99, 1.67, 12.99], [-10.37, 5.75, 13.11], [-7.16, 7.49, 13.4], [-5.99, 2.7, 13.94], [-5.44, 8.15, 15.69], [-10.23, 3.67, 16.13], [-7.23, 5.15, 15.95], [-11.25, 0.5, 16.16], [-7.91, 1.93, 16.17], [-10.39, 6.44, 16.46], [-7.62, 5.68, 28.99], [-7.31, 2.97, 28.95], [-9.19, 4.02, 28.84], [-5.23, 1.5, 28.75], [-3.61, 3.1, 28.49], [-5.52, 4.17, 28.04], [-6.64, 6.54, 27.0], [-7.88, 4.29, 26.93], [-6.77, 2.09, 26.65], [-4.25, 2.16, 26.53], [-5.57, 4.51, 25.64], [-9.25, 4.53, 25.3], [-7.56, 5.97, 24.75], [-3.84, 3.48, 24.79], [-7.48, 3.45, 24.47], [-5.46, 1.78, 24.37], [-9.43, 4.39, 23.07], [-5.31, 4.01, 23.09], [-7.21, 5.03, 22.7], [-3.21, 2.71, 22.76], [-5.33, 1.92, 22.19], [-7.33, 2.99, 21.87], [-8.53, 5.41, 20.96], [-5.99, 5.4, 20.84], [-4.84, 3.25, 20.55], [-6.24, 1.07, 20.46], [-7.53, 3.32, 19.44], [-7.35, 5.53, 19.08], [-9.57, 4.85, 18.61], [-5.75, 2.29, 18.63], [-5.54, 4.45, 18.43], [-3.5, 2.82, 18.37], [-3.8, 7.93, 28.99], [-3.5, 5.23, 28.95], [-5.37, 6.27, 28.84], [-1.42, 3.75, 28.75], [0.2, 5.36, 28.49], [-1.7, 6.43, 28.04], [-2.83, 8.8, 27.0], [-4.07, 6.55, 26.93], [-2.96, 4.34, 26.65], [-0.43, 4.41, 26.53], [-1.76, 6.76, 25.64], [-5.43, 6.79, 25.3], [-3.74, 8.23, 24.75], [-0.02, 5.73, 24.79], [-3.66, 5.7, 24.47], [-1.65, 4.03, 24.37], [-5.61, 6.65, 23.07], [-1.49, 6.28, 23.1], [-3.4, 7.28, 22.7], [0.58, 4.94, 22.76], [-1.5, 4.17, 22.2], [-3.5, 5.22, 21.91], [-4.73, 7.66, 20.96], [-2.21, 7.71, 20.85], [-1.02, 5.55, 20.62], [-2.35, 3.23, 20.49], [-3.72, 5.55, 19.54], [-3.56, 7.78, 19.06], [-5.76, 7.14, 18.55], [-1.88, 4.54, 18.79], [-1.78, 6.7, 18.5], [0.32, 5.05, 18.51], [-11.43, 3.42, 28.99], [-11.13, 0.72, 28.95], [-0.42, 1.76, 28.84], [-6.36, 8.26, 28.75], [-7.43, 0.85, 28.49], [-9.33, 1.92, 28.04], [-10.46, 4.29, 27.0], [-11.69, 2.04, 26.93], [-7.91, 8.85, 26.65], [-5.38, 8.92, 26.53], [-9.39, 2.25, 25.64], [-0.48, 2.28, 25.3], [-11.37, 3.72, 24.75], [-7.65, 1.22, 24.79], [-11.29, 1.19, 24.47], [-6.6, 8.54, 24.37], [-0.65, 2.15, 23.07], [-9.11, 1.77, 23.09], [-11.02, 2.79, 22.67], [-7.03, 0.44, 22.74], [-6.45, 8.69, 22.19], [-11.11, 0.73, 21.89], [0.23, 3.17, 20.94], [-9.83, 3.18, 20.79], [-8.69, 1.03, 20.57], [-7.26, 7.71, 20.48], [-11.35, 1.01, 19.48], [-11.17, 3.2, 18.97], [-0.76, 2.62, 18.64], [-9.51, 0.02, 18.76], [-9.37, 2.18, 18.36], [-7.32, 0.54, 18.33], [-2.67, 1.17, 28.99], [0.32, 7.48, 28.95], [-1.56, 8.53, 28.84], [-10.18, 6.01, 28.75], [-8.56, 7.61, 28.49], [2.11, 8.68, 28.04], [-1.69, 2.04, 27.0], [-0.25, 8.8, 26.93], [0.86, 6.6, 26.65], [-9.2, 6.67, 26.53], [2.05, 9.02, 25.64], [-4.3, 0.02, 25.3], [-2.61, 1.46, 24.75], [-8.78, 7.99, 24.79], [0.15, 7.96, 24.47], [-10.41, 6.29, 24.37], [-1.81, 8.9, 23.09], [2.34, 8.54, 23.11], [-2.25, 0.52, 22.72], [-8.16, 7.21, 22.75], [-10.26, 6.45, 22.22], [0.33, 7.49, 21.9], [-3.59, 0.92, 21.03], [-1.06, 0.93, 20.85], [-9.78, 7.82, 20.63], [1.52, 5.46, 20.55], [0.04, 7.83, 19.51], [-2.44, 1.02, 19.09], [-4.6, 0.37, 18.82], [1.86, 6.81, 18.86], [2.0, 8.95, 18.46], [-8.53, 7.3, 18.47]], "relaxed_positions_A": [[-2.35, 6.73, 6.85], [-0.88, 2.12, 7.3], [-3.93, 3.68, 7.02], [0.84, 7.91, 7.23], [-4.97, 0.43, 7.53], [-0.81, 4.78, 8.1], [-2.86, 1.31, 9.3], [1.16, 5.63, 9.91], [-2.01, 7.28, 10.1], [0.28, 2.32, 10.33], [-2.8, 4.0, 10.27], [1.11, 8.3, 10.9], [-0.93, 4.77, 12.26], [-5.91, 0.06, 12.84], [-2.75, 1.81, 12.97], [-4.17, 5.84, 13.24], [-0.88, 7.45, 13.18], [0.53, 2.78, 13.8], [1.05, 8.35, 14.96], [-4.15, 3.43, 15.91], [-0.9, 4.95, 15.76], [-4.87, 0.01, 16.03], [-1.9, 1.68, 16.41], [-3.98, 6.03, 16.87], [-8.63, 6.73, 6.85], [-7.17, 2.12, 7.3], [-10.22, 3.68, 7.02], [-5.45, 7.91, 7.23], [-11.25, 0.43, 7.53], [-7.1, 4.78, 8.1], [-9.15, 1.31, 9.3], [-5.13, 5.63, 9.91], [-8.3, 7.28, 10.1], [-6.01, 2.32, 10.33], [-9.09, 4.0, 10.27], [-5.18, 8.3, 10.9], [-7.2, 4.79, 12.31], [-12.24, 0.05, 12.91], [-8.99, 1.67, 13.01], [-10.36, 5.73, 13.11], [-7.16, 7.48, 13.4], [-5.98, 2.7, 13.93], [-5.43, 8.13, 15.7], [-10.22, 3.63, 16.11], [-7.23, 5.13, 15.94], [-11.25, 0.46, 16.14], [-7.91, 1.9, 16.17], [-10.37, 6.4, 16.46], [-7.63, 5.68, 29.01], [-7.32, 2.97, 28.96], [-9.2, 4.02, 28.85], [-5.24, 1.5, 28.76], [-3.62, 3.1, 28.5], [-5.53, 4.17, 28.05], [-6.65, 6.55, 27.02], [-7.89, 4.29, 26.95], [-6.78, 2.09, 26.67], [-4.26, 2.16, 26.55], [-5.59, 4.51, 25.65], [-9.26, 4.54, 25.32], [-7.57, 5.97, 24.76], [-3.85, 3.48, 24.8], [-7.49, 3.45, 24.48], [-5.47, 1.78, 24.39], [-9.44, 4.4, 23.07], [-5.31, 4.0, 23.09], [-7.21, 5.04, 22.7], [-3.22, 2.71, 22.76], [-5.35, 1.92, 22.2], [-7.34, 3.0, 21.86], [-8.53, 5.4, 20.96], [-5.99, 5.4, 20.85], [-4.83, 3.25, 20.57], [-6.24, 1.06, 20.48], [-7.53, 3.31, 19.44], [-7.35, 5.52, 19.08], [-9.59, 4.84, 18.62], [-5.73, 2.29, 18.66], [-5.53, 4.45, 18.46], [-3.49, 2.81, 18.38], [-3.81, 7.93, 29.01], [-3.51, 5.23, 28.96], [-5.38, 6.27, 28.85], [-1.43, 3.75, 28.76], [0.19, 5.36, 28.5], [-1.71, 6.43, 28.05], [-2.84, 8.8, 27.02], [-4.08, 6.55, 26.95], [-2.97, 4.34, 26.67], [-0.44, 4.41, 26.55], [-1.77, 6.76, 25.65], [-5.44, 6.79, 25.32], [-3.75, 8.23, 24.76], [-0.03, 5.73, 24.8], [-3.68, 5.7, 24.48], [-1.66, 4.03, 24.39], [-5.62, 6.65, 23.09], [-1.49, 6.27, 23.1], [-3.41, 7.29, 22.71], [0.58, 4.95, 22.76], [-1.52, 4.17, 22.21], [-3.51, 5.23, 21.91], [-4.73, 7.66, 20.96], [-2.2, 7.69, 20.86], [-1.01, 5.54, 20.63], [-2.35, 3.23, 20.49], [-3.73, 5.57, 19.54], [-3.57, 7.79, 19.07], [-5.76, 7.14, 18.57], [-1.89, 4.54, 18.79], [-1.79, 6.7, 18.51], [0.31, 5.07, 18.53], [-11.44, 3.42, 29.01], [-11.14, 0.72, 28.96], [-0.43, 1.77, 28.85], [-6.37, 8.26, 28.76], [-7.44, 0.85, 28.5], [-9.34, 1.92, 28.05], [-10.47, 4.29, 27.02], [-11.71, 2.04, 26.95], [-7.92, 8.85, 26.67], [-5.39, 8.92, 26.55], [-9.4, 2.25, 25.65], [-0.49, 2.28, 25.32], [-11.38, 3.72, 24.76], [-7.66, 1.22, 24.8], [-11.3, 1.19, 24.48], [-6.61, 8.54, 24.39], [-0.65, 2.15, 23.08], [-9.12, 1.77, 23.1], [-11.02, 2.8, 22.68], [-7.04, 0.44, 22.75], [-6.47, 8.7, 22.21], [-11.13, 0.74, 21.89], [0.23, 3.16, 20.95], [-9.82, 3.17, 20.8], [-8.69, 1.03, 20.58], [-7.26, 7.73, 20.48], [-11.35, 1.03, 19.47], [-11.18, 3.21, 18.99], [-0.77, 2.61, 18.64], [-9.51, 0.03, 18.76], [-9.37, 2.2, 18.38], [-7.32, 0.56, 18.36], [-2.68, 1.17, 29.01], [0.31, 7.48, 28.96], [-1.57, 8.53, 28.85], [-10.19, 6.01, 28.76], [-8.57, 7.61, 28.5], [2.1, 8.68, 28.05], [-1.7, 2.04, 27.02], [-0.26, 8.8, 26.95], [0.85, 6.6, 26.67], [-9.21, 6.67, 26.55], [2.04, 9.02, 25.65], [-4.31, 0.03, 25.32], [-2.62, 1.46, 24.76], [-8.79, 7.99, 24.8], [0.14, 7.96, 24.48], [-10.42, 6.29, 24.39], [-1.82, 8.89, 23.1], [2.34, 8.54, 23.11], [-2.25, 0.54, 22.73], [-8.17, 7.21, 22.75], [-10.28, 6.46, 22.23], [0.31, 7.51, 21.9], [-3.6, 0.9, 21.04], [-1.05, 0.93, 20.86], [-9.77, 7.81, 20.64], [1.53, 5.47, 20.55], [0.03, 7.82, 19.5], [-2.44, 1.02, 19.12], [-4.61, 0.36, 18.83], [1.87, 6.81, 18.86], [2.0, 8.96, 18.5], [-8.52, 7.29, 18.49]], "largest_force_eV_per_A": 0.027}, "run_times": ["structure search with the learned potential PET-MAD and D3 (176 atoms): 338 s on 16 vCPUs (AMD EPYC).", "r²SCAN+rVV10 relaxation of a slab in our DFT code, 3 runs (48 to 176 atoms): 38 to 618 s each on 16 vCPUs (AMD EPYC).", "r²SCAN+rVV10 single point of a slab in our DFT code (176 atoms): 274 s on 60 vCPUs (AMD EPYC).", "r²SCAN+rVV10 single point of a slab in our DFT code, 2 runs (48 to 128 atoms): 74 to 438 s each on 16 vCPUs (AMD EPYC)."]}